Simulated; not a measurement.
{"material": "amorphous Si₅₂Y₂₉K₁₃Ca₆ oxide", "family": "silicate glasses and oxynitrides", "design": {"base": "Si", "second": "K", "second_percent": 13, "third": "Ca", "third_percent": 6, "fourth": "Y", "fourth_percent": 29, "nitrogen": 0}, "nominal_atomic_percent": {"Ca": 2.31, "K": 5.0, "O": 61.54, "Si": 20.0, "Y": 11.15}, "method": "One cell of this glass, which learned potentials quenched from the melt and DFT then relaxed. One cell's values scatter about the glass's. Springs kept the hot anions from pairing. So fast a quench leaves more disorder than a real glass has, and the composition may really crystallise or unmix. VASP then calculated the cells in r²SCAN+rVV10 at one k-point, without spin. A learned potential proposes how the ions follow a strain or a field, and directions in which it slides are pinned. That can leave one cell's modulus a fifth too high. The moduli are Voigt's averages, an upper bound. Neighbours are counted within 1.32 times the cation's usual distance to its three nearest anions, and their means are over the cations. The mean bond length averages each kind of bond's median. The formation energy is from the elements' crystals and molecules, with no correction. The electrons' responses are plain r²SCAN's. The spectrum is of independent electrons on a finer mesh, with the empty bands raised by HSE06's shift. Tauc's line is fitted where α is 30,000 to 200,000 per cm, and no gap is given where it ends well below the cells' lowest transitions. The index is at 633 nm, from ε∞ in a finite field, with that spectrum's dispersion.", "check_against_measurements": {"summary": "Against measurements on dense films and bulk glasses of oxides and oxynitrides, this method's mean error, and its root-mean-square error in a change, were: density 1% low and 5% (45 cases); Young's modulus 18% low and 21% (29 cases); index 1% high and 3% (34 cases); dielectric constant κ 3% low and 37% (76 cases); Tauc gap 13% low and 23% (31 cases, and 1 with no value). Over amorphous materials of all sorts, they were 1% high and 2% for 50 bond lengths, and 1% high and 13% for 53 coordination numbers. No formation energy or thermal conductivity was compared.", "properties": {"density": {"bar": "met", "least_change_taken_as_resolved": "12%"}, "Young's modulus": {"bar": "missed, with an error in a change of 21% (23% among films), against a bar of 11% and 64% for predicting no change", "least_change_taken_as_resolved": "26%"}, "refractive index": {"bar": "missed, with an error in a change of 4.1% among films, against a bar of 3.5% and 19% for predicting no change", "least_change_taken_as_resolved": "7%"}, "dielectric constant κ": {"bar": "missed, with an error in a change of 37% (45% among films), against a bar of 15% and 90% for predicting no change", "least_change_taken_as_resolved": "45%"}, "Tauc gap": {"bar": "missed, with an error in a change of 23%, against a bar of 9% and 39% for predicting no change", "least_change_taken_as_resolved": "26%"}, "mean bond length": {"bar": "missed, with an error in a change of 2.7% among films, against a bar of 2% and 22% for predicting no change", "least_change_taken_as_resolved": "4%"}, "mean coordination number": {"bar": "missed, with an error in a change of 13% (15% among films), against a bar of 10% and 69% for predicting no change", "least_change_taken_as_resolved": "17%"}}}, "atoms_in_the_cell": {"Ca": 3, "K": 5, "O": 62, "Si": 20, "Y": 11}, "density_g_per_cm3": 3.256, "youngs_modulus_gpa": 63.266, "mean_coordination": 5.333, "mean_bond_length_angstrom": 2.151, "formation_energy_ev_per_atom": -3.228, "static_dielectric_constant": 8.319, "refractive_index": 1.652, "tauc_gap_ev": 6.406, "bulk_modulus_gpa": 46.137, "shear_modulus_gpa": 24.879, "electronic_dielectric_constant": 2.684, "hse06_gap_between_levels_at_gamma_ev": 5.772, "failures": [], "structure_from_the_learned_potential": {"cubic_cell_side_angstrom": 11.429, "positions_angstrom": {"Ca": [[6.511, 0.251, 2.689], [2.877, 5.241, 0.213], [1.466, 2.413, 5.078]], "K": [[6.402, 11.268, 9.456], [5.83, 6.695, 7.232], [9.194, 8.746, 8.001], [4.017, 10.275, 0.59], [9.614, 0.448, 10.726]], "O": [[9.964, 6.302, 9.224], [1.988, 9.328, 3.993], [3.593, 6.712, 9.281], [4.831, 6.408, 0.439], [11.263, 7.171, 11.241], [10.83, 2.999, 9.606], [0.168, 9.94, 10.475], [8.771, 3.818, 4.204], [9.658, 5.801, 1.751], [5.219, 0.853, 4.373], [7.856, 3.133, 8.286], [6.851, 7.859, 0.733], [9.109, 1.559, 5.703], [10.068, 0.157, 8.195], [1.044, 5.26, 9.706], [9.115, 8.99, 1.188], [0.665, 7.842, 8.834], [0.144, 7.617, 2.593], [9.055, 3.194, 1.676], [10.969, 1.363, 1.229], [10.417, 6.146, 4.217], [4.21, 9.562, 5.246], [1.149, 10.4, 8.088], [3.497, 7.153, 4.498], [10.645, 2.113, 3.689], [2.18, 3.088, 3.011], [4.938, 11.376, 6.952], [10.804, 3.445, 6.005], [6.583, 7.483, 4.336], [7.595, 10.101, 4.143], [7.978, 4.897, 0.149], [8.722, 0.787, 2.612], [4.368, 8.937, 7.81], [2.672, 9.223, 9.797], [1.947, 5.013, 4.662], [1.895, 3.024, 8.704], [5.122, 8.562, 10.266], [7.22, 5.269, 2.633], [0.657, 1.07, 6.834], [1.658, 0.61, 3.717], [6.718, 6.423, 9.899], [3.99, 1.153, 9.644], [1.276, 7.277, 5.912], [3.819, 1.546, 0.792], [7.23, 4.81, 6.271], [4.256, 3.753, 10.517], [3.404, 5.375, 2.403], [8.131, 9.047, 10.291], [1.575, 10.547, 1.617], [6.16, 2.263, 6.413], [6.136, 2.083, 10.904], [8.829, 8.097, 5.405], [10.794, 10.159, 6.081], [11.109, 10.157, 3.353], [0.75, 5.113, 2.294], [6.561, 9.216, 6.4], [1.513, 3.282, 11.35], [4.348, 8.721, 2.697], [5.522, 4.167, 8.119], [3.51, 1.956, 6.284], [6.831, 10.579, 0.738], [3.386, 5.704, 6.663]], "Si": [[5.033, 9.789, 6.582], [9.777, 2.847, 4.912], [9.847, 1.888, 2.224], [4.962, 1.315, 5.843], [2.132, 4.668, 3.084], [11.302, 11.144, 7.258], [1.268, 10.602, 3.212], [8.409, 4.67, 1.689], [4.498, 2.115, 10.876], [5.85, 7.252, 10.966], [0.031, 6.601, 9.721], [1.094, 9.33, 9.354], [3.878, 8.277, 9.237], [10.976, 6.123, 2.698], [0.863, 3.539, 9.908], [3.514, 8.733, 4.05], [2.475, 6.314, 5.522], [6.725, 3.58, 7.163], [7.383, 8.746, 4.983], [7.72, 9.315, 0.412]], "Y": [[1.739, 1.618, 1.518], [9.458, 11.231, 4.433], [2.642, 0.997, 8.023], [5.255, 6.658, 2.614], [6.632, 4.027, 10.094], [11.194, 8.228, 4.79], [11.26, 9.145, 1.061], [8.898, 6.875, 11.032], [8.231, 5.802, 4.652], [9.944, 2.382, 7.744], [3.429, 4.643, 8.461]]}}, "structure_relaxed_by_dft": {"cubic_cell_side_angstrom": 11.324, "positions_angstrom": {"Ca": [[6.312, 0.367, 2.632], [2.837, 5.206, 0.145], [1.531, 2.442, 5.03]], "K": [[6.349, 11.051, 9.336], [5.931, 6.605, 7.206], [9.078, 8.637, 8.011], [3.951, 10.126, 0.499], [9.212, 0.762, 10.493]], "O": [[9.77, 6.185, 9.228], [1.959, 9.22, 4.004], [3.515, 6.542, 9.172], [4.763, 6.306, 0.367], [11.118, 7.158, 11.185], [10.689, 2.965, 9.492], [0.117, 9.919, 10.376], [8.871, 3.942, 3.706], [9.559, 5.719, 1.835], [5.07, 0.992, 4.361], [7.907, 3.029, 8.288], [6.705, 7.788, 0.758], [8.961, 1.746, 5.448], [9.891, 0.254, 8.035], [0.971, 5.213, 9.671], [8.931, 8.869, 1.387], [0.521, 7.78, 8.739], [0.131, 7.622, 2.573], [9.049, 3.021, 1.429], [10.867, 1.042, 1.104], [10.375, 6.152, 4.258], [4.251, 9.512, 5.08], [1.099, 10.333, 8.015], [3.512, 7.077, 4.431], [10.608, 2.07, 3.479], [2.184, 3.044, 2.957], [4.743, 11.272, 6.904], [10.735, 3.544, 5.717], [6.492, 7.438, 4.349], [7.378, 10.101, 4.144], [7.82, 4.816, 0.382], [8.595, 0.728, 2.558], [4.18, 8.77, 7.636], [2.589, 9.059, 9.7], [1.986, 4.946, 4.629], [1.858, 2.988, 8.631], [5.073, 8.438, 10.045], [7.086, 5.209, 2.73], [0.626, 1.127, 6.752], [1.703, 0.605, 3.759], [6.74, 6.338, 9.828], [3.937, 1.064, 9.626], [1.35, 7.198, 5.93], [3.876, 1.497, 0.879], [7.417, 4.595, 6.161], [4.271, 3.656, 10.425], [3.392, 5.321, 2.332], [8.094, 8.984, 10.306], [1.606, 10.443, 1.639], [6.191, 2.135, 6.471], [6.158, 1.979, 10.808], [8.729, 8.124, 5.36], [10.679, 10.094, 6.017], [10.993, 10.129, 3.357], [0.752, 5.095, 2.292], [6.471, 9.17, 6.429], [1.478, 3.202, 11.265], [4.267, 8.623, 2.567], [5.635, 4.153, 8.053], [3.52, 2.124, 6.392], [6.684, 10.492, 0.776], [3.52, 5.61, 6.567]], "Si": [[4.911, 9.69, 6.506], [9.745, 2.922, 4.612], [9.782, 1.713, 2.057], [4.894, 1.365, 5.868], [2.14, 4.625, 3.04], [11.164, 11.089, 7.182], [1.272, 10.513, 3.228], [8.381, 4.469, 1.93], [4.519, 2.038, 10.821], [5.79, 7.166, 10.824], [11.27, 6.539, 9.679], [1.015, 9.244, 9.271], [3.772, 8.112, 9.089], [10.893, 6.12, 2.714], [0.821, 3.506, 9.83], [3.495, 8.64, 3.953], [2.54, 6.24, 5.491], [6.811, 3.471, 7.143], [7.254, 8.733, 4.976], [7.611, 9.237, 0.512]], "Y": [[1.751, 1.551, 1.495], [9.285, 11.13, 4.415], [2.605, 0.958, 8.001], [5.24, 6.57, 2.538], [6.673, 3.963, 10.094], [11.164, 8.188, 4.812], [11.056, 9.207, 1.073], [8.779, 6.741, 11.114], [8.184, 5.861, 4.61], [9.946, 2.468, 7.526], [3.509, 4.46, 8.308]]}}, "run_times": ["melt and quench on the learned potential PET-MAD-S 1.6, 6 runs (98 to 101 atoms): 3,603 to 6,232 s each on 4 vCPUs (AMD EPYC, Intel Xeon).", "r²SCAN+rVV10 relaxation in VASP, 6 runs (98 to 101 atoms): 433 to 693 s each on 16 vCPUs (AMD EPYC, Intel Xeon).", "r²SCAN response to a field in VASP, 4 runs (99 to 101 atoms): 733 to 1,878 s each on 16 vCPUs (AMD EPYC, Intel Xeon).", "r²SCAN+rVV10 force constants in VASP, 4 runs (99 to 101 atoms): 559 to 700 s each on 16 vCPUs (AMD EPYC, Intel Xeon).", "r²SCAN+rVV10 elastic constants in VASP, 6 runs (98 to 101 atoms): 699 to 1,719 s each on 16 vCPUs (AMD EPYC, Intel Xeon).", "HSE06 levels in VASP, 4 runs (99 to 101 atoms): 200 to 294 s each on 16 vCPUs (AMD EPYC, Intel Xeon).", "r²SCAN optical spectrum in VASP, 4 runs (99 to 101 atoms): 597 to 815 s each on 16 vCPUs (AMD EPYC)."]}